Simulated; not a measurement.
{"formula": "C8H10FeO4", "space_group": "P-1", "property": "lattice thermal conductivity", "of": {"temperature_K": 300}, "method": {"name": "the phonons' Boltzmann equation with three-phonon, four-phonon and isotope scattering but none by spins, and wave-like tunnelling between branches, on forces from r²SCAN+rVV10", "program": "The DFT code, phono3py 4.13 and FourPhonon 1.3, with our own scripts for the force constants", "known_error": "In our tests near 300 K, some in PBEsol, crystals that were too anharmonic for this method or had imaginary modes came out at 0.3 to 4 times the measured value."}, "notes": ["The forces are those of the antiferromagnetic state that was calculated, at 0 K. Heat that the spins carry is left out, and so is their scattering of phonons. That scattering would lower the lattice's part, above all where the spins are disordered. In our test at 300 K, MnF₂, MnO and MnTe, and NiO and Fe₂O₃ with a U, came out at 0.7 to 1.4 times their measured conductivities, but Cr₂O₃ at 3.4 times.", "An element's sites are numbered in the order in which the structure lists them.", "Wavevectors q are in the reciprocal axes of the conventional cell.", "The remaining notes are on the crystal's structure and ground state.", "Without a U, the gap in r²SCAN+rVV10 of a compound with moments on an open d shell can be several times too narrow.", "r²SCAN+rVV10 can choose the wrong magnetic order, or give one to a crystal that really has none."], "caution": "Some of these results are doubtful; see the notes after them.", "structure": {"cell": {"a": 5.142, "b": 6.534, "c": 13.069, "alpha": 99.48, "beta": 100.93, "gamma": 102.25}, "sites": [["Fe", "2i", 0.2398, 0.3941, 0.4548], ["H", "2i", 0.0436, 0.9938, 0.1456], ["H", "2i", 0.0859, 0.9759, 0.6744], ["H", "2i", 0.1294, 0.704, 0.7859], ["H", "2i", 0.1629, 0.9408, 0.9612], ["H", "2i", 0.1771, 0.3449, 0.78], ["H", "2i", 0.258, 0.339, 0.9721], ["H", "2i", 0.312, 0.8234, 0.2188], ["H", "2i", 0.4708, 0.8476, 0.8466], ["H", "2i", 0.4514, 0.7593, 0.0336], ["H", "2i", 0.4853, 0.5107, 0.1552], ["C", "2i", 0.1678, 0.0074, 0.8899], ["C", "2i", 0.2681, 0.8644, 0.81], ["C", "2i", 0.2884, 0.9605, 0.7111], ["C", "2i", 0.3452, 0.2371, 0.9201], ["C", "2i", 0.3727, 0.8069, 0.6323], ["C", "2i", 0.3756, 0.3291, 0.8218], ["C", "2i", 0.4826, 0.1843, 0.7432], ["C", "2i", 0.5036, 0.2871, 0.6487], ["O", "2i", 0.1847, 0.6561, 0.5667], ["O", "2i", 0.293, 0.2424, 0.5733], ["O", "2i", 0.2763, 0.5782, 0.3476], ["O", "2i", 0.3784, 0.1773, 0.3635]], "relaxed_in": "r²SCAN+rVV10", "starting_structure": "a measured one from the Crystallography Open Database"}, "values": {"conductivity_W_per_m_K": null}, "ground_state": {"method": "r²SCAN+rVV10", "program": "dft", "energy_above_hull_meV_per_atom": 115, "magnetic_order": "antiferromagnetic"}, "notes_on_the_results": {"notes": ["The conductivity isn't settled, since the calculation gives its phonons a mean width of 16.3% of their frequencies, counting none as over 100%, which is too wide for the method, whose limit is 8%. That width may be the method's error, since the crystal has stiff bonds, with phonons up to 3072 cm⁻¹, and where such bonds swing, as in a molecular ion, this method can overstate four-phonon scattering. Without four-phonon scattering, whose calculated rates are unsure once they are so high, the mean width would be 5.2%. The fitted force constants give no imaginary phonon.", "Much of the heat would pass by tunnelling between modes, which this method overestimates in a crystal of weakly bound layers, chains or molecules. The solution itself came to 1.49 W/(m K), as a mean over directions. That and the figures below may be far off, and count as no values. In our tests, crystals that were too anharmonic mostly came out at 0.4 to 0.9 times their measured conductivities, but CuI at 4 times. The force constants were fitted to the forces in 70 randomly displaced supercells, with Born charges found by perturbation theory with PBEsol+U, on the crystal as relaxed in that, with a U of 3.5 eV on Fe.", "By direction, the solution came to 1.87 W/(m K) along a, 1.46 along b and 1.08 along c, and its principal values are 0.95, 1.41 and 2.11. The lowest lies 23° from c. The lowest isn't settled, since much of it is tunnelling between modes, which this method overestimates across weakly bound layers or chains.", "The heat capacity is 1.67 MJ/(m³ K). In displacements as large as classical thermal motion's, the cubic forces are 12% of the harmonic ones. The strongest bonds set that figure, which says little of a loosely held atom. Over all the modes, most of which carry little heat, the phonons' widths are on average 16.3% of their frequencies, and would be 5.2% without four-phonon scattering. Four-phonon collisions make 27% of the scattering of those that carry the heat.", "Half of the heat is carried by phonons below 43 cm⁻¹, and nine tenths below 270, in a spectrum that reaches 3072 and whose widest gap runs from 1572 to 2992. Half is carried by free paths of over 2.0 nm, in modes that hold 1.0% of the heat capacity. Half is carried by phonons that are faster than 2.0 km/s, and half by those that live longer than 0.99 ps. These medians follow whichever modes still carry the heat, so more scattering can raise them.", "By frequency, in steps of 50 cm⁻¹ from zero, the shares of the heat are 55, 13, 7, 7, 5, 5, 2 and 2%, with 3% above 400. By branch, counted from the lowest at each wavevector, the first 6 carry 16, 31, 11, 3, 3 and 2%, and the other 132 together 35%.", "These are the 8 modes with the largest shares of the heat on this mesh of 105 wavevectors, each with its number of equivalent wavevectors, its frequency, speed and lifetime, and their joint share: branch 2 at q = (0, 1/5, −1/3), ×2, 35 cm⁻¹, 2.9 km/s, 5.3 ps, 6.6%; branch 2 at q = (0, 1/5, 0), ×2, 30 cm⁻¹, 2.8 km/s, 4.5 ps, 5.5%; branch 2 at q = (1/7, 0, 0), ×2, 21 cm⁻¹, 2.7 km/s, 4.8 ps, 4.8%; branch 3 at q = (0, 0, 1/3), ×2, 31 cm⁻¹, 2.5 km/s, 5.5 ps, 4.6%; branch 2 at q = (0, 0, 1/3), ×2, 20 cm⁻¹, 2.5 km/s, 5.0 ps, 4.3%; branch 1 at q = (1/7, −1/5, 0), ×2, 23 cm⁻¹, 3.4 km/s, 2.1 ps, 3.6%; branch 2 at q = (1/7, −1/5, 0), ×2, 33 cm⁻¹, 2.4 km/s, 3.1 ps, 2.7%; branch 1 at q = (1/7, 0, 0), ×2, 13 cm⁻¹, 2.0 km/s, 3.6 ps, 2.0%. The modes nearest Γ also stand for the longer waves that the mesh misses, so their shares, and those of the lowest frequencies, depend on the mesh. The four-phonon rates are sampled at random, so the lifetime and share of a mode that is scattered mostly that way can be far off.", "It would be 12% higher without four-phonon scattering, the same with one isotope of each element, and the same by relaxation times, which treat every collision as resisting the flow. Tunnelling between modes gives 84% of it, or 1.2 W/(m K), which is left out of the shares of the heat above. Our own correction for the longest sound waves, which phono3py's mesh samples poorly, gives 3% of the conductivity. In grains of 100 nm, whose walls scatter every phonon, it is 1.47 W/(m K), or 99% as much. That includes 1.2 W/(m K) of tunnelling, which was calculated again with the walls' scattering added to the modes' widths. Of the heat in those grains, tunnelling aside, half is carried below 46 cm⁻¹ and nine tenths below 273, and the lowest three branches carry 55%. Tunnelling isn't calculated again for the mean values without four-phonon scattering and with one isotope of each element, but is held at 1.2 W/(m K).", "By the fitted force constants, the lowest optical mode at Γ is 54 cm⁻¹, with 81% of its kinetic energy on O (27% on O4 and 22% on O3) and 13% on C; and the lowest mode of the waves that double the cell, at q = (1/2, 0, 0), is 18 cm⁻¹, with 48% of its kinetic energy on O (25% on O4 and 12% on O3), 30% on C and 18% on Fe. Under 40 cm⁻¹ the fit can be off by tens of cm⁻¹, and can hide a weak instability. A mode can be low because its atoms are heavy, so these shares needn't show which atom is held most loosely.", "At 300 K its phonons are strongly damped. Heat then also shifts their frequencies, which is left out, and can change the value by a third or more. The widths and the four-phonon share may be too high, and the conductivity too low, since the crystal has stiff bonds, with phonons up to 3072 cm⁻¹, and where such bonds swing, as in a molecular ion, this method can overstate four-phonon scattering. Hydrogen's zero-point motion is large, and its effect on the force constants is left out. In our test, r²SCAN gave LiH 1.5 times its measured conductivity, and NaH 3 times a pressed pellet's.", "In its harmonic spectrum, by frozen waves, a mode at Γ or on the zone's boundary is too soft, beside the calculation's noise, to be sure of its frequency or that it's real."]}, "run_times": {"this_property": ["Drawing of randomly displaced supercells: 33 s on 4 vCPUs (AMD EPYC).", "r²SCAN+rVV10 single point, 74 runs (spin-polarised): from 1.8 min (368 atoms, 2 k-points) to 23 min (460 atoms, 2×2×2 k-mesh) on 16 vCPUs, summing to 8.7 h.", "PBEsol+U single point, 2 runs (92 atoms, spin-polarised): 11 s (16 k-points) and 52 s (48 k-points) on 16 vCPUs (AMD EPYC).", "PBEsol+U relaxation, 3 runs (92 atoms, spin-polarised): from 19 s (24 k-points, 2 steps) to 96 s (30 k-points, 17 steps) on 16 vCPUs (AMD EPYC), summing to 2.6 min.", "PBEsol+U single point with band energies, 2 runs (92 atoms, 48 k-points, spin-polarised): 65 s (bands at 68 k-points) and 65 s (bands at 29 k-points) on 16 vCPUs (AMD EPYC).", "PBEsol+U DFPT permittivity and Born charges with their ground state (92 atoms, 48 k-points, 48-point k-mesh for the field's response in a reduced basis, spin-polarised): 17 min on 32 vCPUs (AMD EPYC).", "phono3py and FourPhonon, phonon Boltzmann transport with three-phonon scattering and randomly sampled four-phonon processes, after a fit of force constants to given forces (46 atoms, 105 three-phonon q-points): 1.7 h on 16 vCPUs (AMD EPYC).", "Together these used 176 vCPU-hours."]}}